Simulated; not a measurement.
{"material": "amorphous Ge₁₉Ga₁₁Te₅₈Se₁₂", "nominal_atomic_percent": {"Ga": 11.0, "Ge": 19.0, "Se": 12.0, "Te": 58.0}, "how_its_cells_were_made": "A learned potential (a NEP) cooled 6 melts of about 100 atoms (starting temperature 1200 K) at 0.7 K/ps, under 0.3 GPa, and another, PET-MAD, annealed them. VASP, in r²SCAN+rVV10 without spin, then relaxed each glass's atoms and volume at 0 K. The melts were cooled under a load, which was chosen to bring six trial glasses near their measured densities. So fast a quench leaves more disorder than a real glass has, and the composition may really crystallise or unmix.", "cell": "Number 5 of 6. One cell's values scatter about the glass's.", "atoms_in_the_cell": {"Ga": 10, "Ge": 19, "Se": 12, "Te": 57}, "structure": {"method": "A learned potential's quench, last relaxed in r²SCAN+rVV10 by our DFT code.", "cubic_cell_side_angstrom": 14.83, "positions_angstrom": {"Ga": [[1.41, 9.47, 7.0], [3.38, 5.36, 11.75], [13.05, 9.35, 12.26], [14.78, 0.08, 12.73], [3.67, 10.81, 1.21], [12.67, 12.62, 0.05], [1.24, 1.72, 1.16], [5.24, 10.22, 7.46], [14.52, 2.49, 4.76], [12.39, 1.35, 8.48]], "Ge": [[5.4, 4.89, 0.28], [4.02, 6.67, 8.08], [1.11, 11.39, 13.26], [0.31, 6.77, 9.85], [7.97, 13.75, 9.31], [5.04, 13.55, 6.8], [11.32, 8.15, 3.53], [12.7, 2.22, 0.92], [2.88, 12.42, 6.19], [4.14, 6.97, 14.82], [9.22, 2.09, 10.12], [2.21, 7.77, 2.67], [11.41, 6.03, 11.35], [7.21, 1.05, 12.77], [0.7, 6.03, 5.95], [9.28, 3.61, 14.79], [9.68, 11.76, 3.91], [5.42, 13.61, 9.22], [2.97, 0.96, 4.4]], "Se": [[14.61, 8.23, 5.83], [0.92, 5.85, 11.91], [3.42, 10.1, 5.7], [6.63, 11.81, 6.29], [1.66, 14.71, 14.44], [1.52, 10.19, 2.13], [1.6, 1.87, 6.08], [3.3, 2.01, 2.3], [0.34, 9.18, 13.31], [0.32, 12.82, 11.54], [11.31, 3.1, 9.72], [1.92, 6.53, 0.56]], "Te": [[4.11, 0.64, 10.37], [13.42, 8.4, 2.01], [10.68, 12.97, 1.8], [3.29, 6.23, 5.64], [10.57, 3.46, 2.26], [0.8, 11.96, 7.82], [14.77, 3.58, 14.81], [11.48, 10.25, 5.23], [4.69, 7.54, 12.37], [14.16, 0.75, 2.74], [2.11, 13.34, 3.91], [2.33, 8.4, 9.27], [11.29, 3.91, 13.18], [11.36, 6.01, 5.05], [8.15, 1.3, 0.35], [0.47, 12.52, 0.79], [0.06, 0.88, 9.1], [9.45, 8.83, 1.83], [9.26, 9.33, 10.28], [9.06, 11.56, 13.99], [4.12, 4.47, 9.38], [11.8, 11.66, 12.56], [5.17, 14.21, 12.76], [14.78, 4.87, 3.73], [5.69, 4.04, 2.74], [7.4, 3.34, 11.51], [6.28, 7.91, 7.8], [14.8, 4.82, 8.15], [4.84, 12.82, 2.37], [8.44, 3.42, 5.26], [4.91, 8.53, 1.93], [7.47, 10.78, 11.77], [9.24, 14.61, 11.52], [12.13, 2.31, 6.02], [4.08, 3.37, 13.43], [11.45, 0.04, 4.29], [7.82, 5.78, 14.58], [11.98, 13.71, 9.28], [8.23, 1.14, 7.91], [8.85, 6.54, 10.61], [9.85, 12.11, 8.46], [13.15, 8.5, 9.75], [5.33, 0.92, 5.49], [4.38, 11.28, 9.71], [12.32, 0.24, 13.9], [13.81, 11.29, 4.08], [8.17, 5.27, 3.16], [12.39, 6.3, 0.32], [7.77, 10.06, 3.61], [3.66, 11.21, 13.45], [11.07, 7.92, 13.33], [8.05, 4.8, 7.54], [0.25, 2.29, 11.47], [8.92, 13.97, 5.07], [10.3, 6.53, 7.57], [13.55, 13.15, 6.13], [6.77, 13.0, 0.32]]}}, "density": {"method": "The volume that VASP's r²SCAN+rVV10 gave after the learned potential's quench.", "known_error": "It was about 4% under the measured density in 32 chalcogenide glasses and films.", "g_per_cm3": 5.24}, "thermal_conductivity": {"method": "Calculated by the harmonic theory of Allen and Feldman, in r²SCAN+rVV10 without spin, by our plane-wave PAW DFT code. That relaxed the cell's atoms again at its volume, to 0.003 eV/Å, and found its force constants by perturbation theory, at 420 eV and Γ. They were interpolated to 4×4×4 wavevectors, with the long-ranged forces of the Born charges. A mode's diffusivity sums its couplings to the others by the heat flux, and we gave that sum's delta function a Gaussian's standard deviation of 0.31 meV, which is four spacings of the lower half of the modes. The modes have Bose–Einstein statistics, and the structure is frozen at every temperature. Anharmonicity, the long free paths of sound waves, any electrons' heat and a film's interfaces are left out.", "known_error": "It usually reads low, and it failed its check on changes. For about 35 chalcogenide glasses and films at room temperature, it gave a median of about 0.75 of the measured value, and 0.6 to 1.15 for eight in ten. Most bulk selenides read about 0.7, as did Ge₂Sb₂Te₅, the best-measured film, while one laboratory's films and two Te-rich glasses mostly read high. It followed the changes among bulk Ge–Ga–Se glasses, but among like tellurides it did worse than assuming none. Other temperatures are unchecked, and many such glasses soften or crystallise below 600 K.", "at_300_k_w_per_m_k": 0.132, "along_x_y_and_z_at_300_k_w_per_m_k": [0.119, 0.14, 0.136], "by_temperature_w_per_m_k": {"100 K": 0.123, "150 K": 0.128, "200 K": 0.13, "250 K": 0.131, "300 K": 0.132, "400 K": 0.132, "500 K": 0.132, "600 K": 0.133}}, "dielectric_response": {"method": "Perturbation theory in r²SCAN+rVV10 by our DFT code, on one shifted k-point, with the ions' part from the harmonic modes at Γ. One soft mode can dominate that part in a cell.", "known_error": "These weren't checked against measurements, and defect levels in a quenched cell's gap can inflate them. In 99 chalcogenide cells the electronic constant was a median 6% above that of a method in VASP, and the static one 9%. In this cell, the program warned that the k-points may be too few for this response.", "electronic_dielectric_constant": 13.2, "static_dielectric_constant": 33.9, "mean_born_charges_e": {"Ga": 2.54, "Ge": 2.13, "Se": -2.04, "Te": -0.72}}, "run_times": ["r²SCAN+rVV10 relaxation, perturbation theory with a field and Allen–Feldman sums in our DFT code (98 atoms): 3,787 s on 16 vCPUs (AMD EPYC)."]}